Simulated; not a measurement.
{"material": "P6₃/mmc Ta₂GaC(0001) on R-3m PtTe(0001)", "family": "joints between two conductors", "design": {"substrate": "PtTe", "film": "Ta2GaC", "fit": 1}, "method": "One abrupt interface between two stoichiometric slabs in vacuum, at 0 K, with the film strained to the substrate. Indices are on the axes of each space group's standard setting. Each crystal was relaxed beforehand in r²SCAN+rVV10 in VASP. The learned potential PET-MAD ranked its faces and endings, and with D3 chose the arrangement, and but for magnetic metals and some other magnets set the film's thinning and inner displacements and each slab's far face, which DFT holds as they are. r²SCAN+rVV10 in our DFT code (PAW, 480 eV, dipole correction) relaxed up to 6 Å on each side of the interface, and the same atoms of each slab alone, for up to three pairs of endings. The values are those of the pair with the highest work of separation less the cost of its two cuts, which is the potential's less what the bare slabs gain in DFT.", "check_against_measurements": {"summary": "The works were compared with published values for 30 pairs. The 6 pairs of solid elements, whose values rest on estimated surface energies, were 0.27 J/m² off (root mean square), but the 24 of a metal on a carbide, nitride or boride, mostly measured as liquid drops and then raised by 28% (the median by which the solid metals' calculated surface energies exceed their liquids' measured surface tensions), were 1.3 J/m² too high on average, and their differences hardly beat predicting none (1.15 against 1.26 J/m²). The work functions of 41 faces, nearly all of elements, were 0.31 eV off, and 0.11 eV too low on average. Works between other compounds, and the distance, are unchecked. About a fifth of the library was added after this comparison: most of its magnets, ordered alloys and semimetals, every crystal of over 24 atoms, and those with Pr, Nd or a noble gas.", "properties": {"work of separation": {"bar": "missed, with an error in a change of 1.18 J/m², against a bar of 0.45 and 1.44 for predicting no change", "least_change_taken_as_resolved": "1.45 J/m²"}, "contact potential": {"bar": "missed, with an error in a change of 0.41 eV, against a bar of 0.30 and 0.82 for predicting no change", "least_change_taken_as_resolved": "0.45 eV"}}}, "warnings": ["Nothing tests how far the two crystals would react in time, or whether this interface could be grown. Other faces, endings or oxygen contents can give very different values."], "substrate": {"formula": "PtTe", "space_group": "R-3m", "lattice_lengths_A": [3.96, 3.96, 20.328], "face": "(0001)", "cells_in_the_ending": 1, "outer_planes_before_relaxing": "Te, Pt at 1.2 Å, Pt at 2.7 Å", "on_the_relaxed_bare_face": "each element's outermost atom lies at a depth of 0.0 Å for Te and 1.2 Å for Pt", "bare_work_function_eV": 4.78}, "film": {"formula": "Ta2GaC", "space_group": "P6_3/mmc", "lattice_lengths_A": [3.097, 3.097, 13.534], "face": "(0001)", "cells_in_the_ending": 1, "outer_planes_before_relaxing": "Ta, C at 1.2 Å, Ta at 2.5 Å", "on_the_relaxed_bare_face": "each element's outermost atom lies at a depth of 0.0 Å for Ta, 1.2 Å for C and 4.7 Å for Ga", "note": "The lattice lengths are the unstrained crystal's, and the bare levels the strained film's.", "bare_work_function_eV": 5.2}, "fit": "7 cells of Ta₂GaC(0001) on 4 of PtTe(0001), with [41-50] along [1-210], in 54.3 Å² and 88 atoms; the film is strained by −3.3% and −3.3% in the plane and +2.9% along its normal", "values": {"work_of_separation_J_per_m2": 2.36, "shortest_distance_across_A": 2.7, "contact_potential_eV": 0.42}, "standard_errors": {}, "definitions": {"work_of_separation_J_per_m2": "The energy to part the interface into two relaxed slabs, with the film still strained.", "shortest_distance_across_A": "The shortest distance between an atom of the substrate and one of the film.", "contact_potential_eV": "The film's work function less the substrate's, on the bare faces that join."}, "search": ["the learned potential PET-MAD, with D3's dispersion, relaxed 32 placings of 2 pairs of endings, and has a work of separation of 2.66 J/m² for this one", "PtTe ends, before relaxing and in one cell of its face, in Te, Pt at 1.2 Å, Pt at 2.7 Å", "Ta₂GaC ends, before relaxing and in one cell of its face, in Ta, C at 1.2 Å, Ta at 2.5 Å"], "other_endings": [], "bonding": "shortest distance across 2.70 Å (Ta–Te, the film's atom first); contacts within 1.17 times their covalent radii and 0.7 Å of both atoms' shortest: Ta–Te 16.6 per nm² at 2.70–3.44 Å", "structure": {"cell_A": [[7.92, 0.0, 0.0], [-3.96, 6.859, 0.0], [0.0, 0.0, 38.4]], "symbols": "Te Pt Pt Te Te Pt Pt Te Te Pt Pt Te Te Pt Pt Te Te Pt Pt Te Te Pt Pt Te Te Pt Pt Te Te Pt Pt Te Ga Ta C Ta Ga Ta C Ta Ga Ta C Ta Ga Ta C Ta Ga Ta C Ta Ga Ta C Ta Ga Ta C Ta Ga Ta C Ta Ga Ta C Ta Ga Ta C Ta Ga Ta C Ta Ga Ta C Ta Ga Ta C Ta Ga Ta C Ta", "substrate_atoms": 32, "positions_from_the_learned_potential_A": [[1.97, 3.43, 6.71], [-0.01, 2.28, 7.94], [1.98, 1.14, 9.43], [7.92, 0.0, 10.68], [0.03, 2.25, 13.42], [2.02, 1.15, 14.68], [1.99, 3.43, 16.14], [-0.05, 2.39, 17.54], [-0.01, 6.86, 6.71], [-1.99, 5.71, 7.94], [-0.0, 4.57, 9.43], [5.94, 3.43, 10.68], [-1.98, 5.72, 13.4], [-0.01, 4.54, 14.68], [0.04, 6.83, 16.11], [-1.97, 5.72, 17.32], [5.93, 3.43, 6.71], [3.95, 2.28, 7.94], [5.94, 1.14, 9.43], [3.96, 0.0, 10.68], [3.98, 2.33, 13.42], [5.94, 1.15, 14.67], [5.9, 3.42, 16.11], [3.91, 2.18, 17.55], [3.95, 6.86, 6.71], [1.97, 5.71, 7.94], [3.96, 4.57, 9.43], [1.98, 3.43, 10.68], [1.94, 5.71, 13.42], [3.94, 4.61, 14.68], [0.02, 0.05, 16.11], [2.1, 5.72, 17.54], [1.43, 0.51, 31.69], [-0.27, 0.83, 29.49], [0.86, 2.14, 28.21], [1.43, 0.5, 26.91], [-0.27, 0.83, 24.71], [1.42, 0.51, 22.53], [0.84, 2.14, 21.22], [-0.26, 0.83, 19.93], [2.57, 6.38, 31.69], [0.86, 6.71, 29.49], [5.95, 1.16, 28.21], [2.56, 6.38, 26.91], [0.86, 6.71, 24.71], [2.55, 6.4, 22.53], [5.96, 1.16, 21.2], [0.86, 6.71, 19.93], [4.83, 4.42, 31.69], [3.12, 4.75, 29.49], [4.26, 6.06, 28.21], [4.82, 4.42, 26.91], [3.13, 4.75, 24.71], [4.82, 4.41, 22.52], [4.24, 6.05, 21.24], [3.12, 4.75, 19.97], [-0.26, 5.4, 31.69], [-1.97, 5.73, 29.49], [3.13, 0.18, 28.21], [-0.27, 5.4, 26.91], [-1.97, 5.73, 24.71], [-0.26, 5.41, 22.52], [3.12, 0.19, 21.24], [-1.97, 5.73, 19.99], [2.0, 3.44, 31.69], [0.3, 3.77, 29.49], [1.43, 5.08, 28.21], [1.99, 3.44, 26.91], [0.3, 3.77, 24.71], [1.99, 3.45, 22.52], [1.44, 5.1, 21.22], [0.3, 3.77, 19.97], [4.26, 1.49, 31.69], [2.56, 1.81, 29.49], [3.69, 3.12, 28.21], [4.25, 1.48, 26.91], [2.56, 1.81, 24.71], [4.26, 1.49, 22.53], [3.7, 3.1, 21.22], [2.56, 1.81, 19.97], [-0.83, 2.47, 31.69], [5.39, 2.79, 29.49], [-1.4, 4.1, 28.21], [-0.84, 2.46, 26.91], [5.39, 2.79, 24.71], [-0.84, 2.46, 22.53], [-1.39, 4.09, 21.24], [5.39, 2.8, 19.93]], "relaxed_positions_A": [[1.97, 3.43, 6.71], [-0.01, 2.28, 7.94], [1.98, 1.14, 9.43], [7.92, 0.0, 10.68], [0.06, 2.21, 13.44], [2.04, 1.1, 14.68], [1.99, 3.38, 16.09], [-0.05, 2.38, 17.53], [-0.01, 6.86, 6.71], [-1.99, 5.71, 7.94], [-0.0, 4.57, 9.43], [5.94, 3.43, 10.68], [-1.97, 5.68, 13.41], [-0.02, 4.5, 14.66], [0.06, 6.76, 16.11], [-1.97, 5.68, 17.3], [5.93, 3.43, 6.71], [3.95, 2.28, 7.94], [5.94, 1.14, 9.43], [3.96, 0.0, 10.68], [3.99, 2.3, 13.43], [5.95, 1.11, 14.66], [5.88, 3.39, 16.12], [3.91, 2.12, 17.54], [3.95, 6.86, 6.71], [1.97, 5.71, 7.94], [3.96, 4.57, 9.43], [1.98, 3.43, 10.68], [1.95, 5.66, 13.44], [3.95, 4.57, 14.67], [0.01, 0.03, 16.13], [2.12, 5.62, 17.56], [1.47, 0.52, 31.7], [-0.23, 0.85, 29.5], [0.9, 2.15, 28.21], [1.46, 0.52, 26.91], [-0.23, 0.84, 24.71], [1.47, 0.52, 22.51], [0.88, 2.15, 21.21], [-0.26, 0.84, 19.92], [2.6, 6.4, 31.7], [0.9, 6.73, 29.5], [5.99, 1.17, 28.21], [2.59, 6.4, 26.91], [0.9, 6.72, 24.71], [2.6, 6.4, 22.5], [5.98, 1.18, 21.19], [0.86, 6.74, 19.9], [4.86, 4.44, 31.7], [3.16, 4.77, 29.5], [4.29, 6.07, 28.21], [4.86, 4.44, 26.91], [3.16, 4.76, 24.71], [4.88, 4.42, 22.5], [4.29, 6.07, 21.24], [3.15, 4.77, 19.99], [-0.23, 5.42, 31.7], [-1.93, 5.75, 29.5], [3.16, 0.19, 28.21], [-0.24, 5.42, 26.91], [-1.93, 5.74, 24.71], [-0.21, 5.42, 22.49], [3.16, 0.21, 21.23], [-1.95, 5.76, 20.01], [2.04, 3.46, 31.7], [0.33, 3.79, 29.5], [1.46, 5.09, 28.21], [2.03, 3.46, 26.91], [0.33, 3.78, 24.71], [2.03, 3.46, 22.5], [1.47, 5.11, 21.21], [0.33, 3.79, 19.95], [4.3, 1.5, 31.7], [2.59, 1.83, 29.5], [3.73, 3.13, 28.21], [4.29, 1.5, 26.91], [2.6, 1.82, 24.71], [4.32, 1.5, 22.49], [3.74, 3.12, 21.22], [2.58, 1.84, 19.99], [-0.79, 2.48, 31.7], [5.42, 2.81, 29.5], [-1.36, 4.11, 28.21], [-0.8, 2.48, 26.91], [5.42, 2.8, 24.71], [-0.79, 2.47, 22.49], [-1.36, 4.1, 21.21], [5.42, 2.8, 19.9]], "largest_force_eV_per_A": 0.04}, "run_times": ["structure search with the learned potential PET-MAD and D3 (88 atoms): 83 s on 16 vCPUs (Intel Xeon).", "r²SCAN+rVV10 relaxation of a slab in our DFT code, 3 runs (32 to 88 atoms): 29 to 100 s each on 16 vCPUs (AMD EPYC).", "r²SCAN+rVV10 single point of a slab in our DFT code, 3 runs (32 to 88 atoms): 55 to 271 s each on 16 vCPUs (AMD EPYC)."]}